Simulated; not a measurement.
{"formula": "SrMg2V2O8", "space_group": "I4_1cd", "property": "relaxed structure and formation energy", "method": {"name": "r²SCAN", "program": "dft", "known_error": "On oxides and halides in our tests, it missed measured formation enthalpies by 0.07 eV per atom and volumes by 1% on average. Its competing phases and elements may have used any of our builds. Put on one zero, their energies agreed within 0.13 meV per atom in nine of ten, but about one magnetic run in fifty ended in another state."}, "notes": ["A learned potential took the relaxation's first steps, and DFT finished it. No distortion of lower symmetry was looked for, except any that an order of spins or orbitals brings, so the crystal may be unstable against one.", "The hull is built from a list of measured and predicted phases of these elements, in the same method. Most of those were relaxed by a learned potential and then loosely by DFT, which in a few left the potential's cell as it was.", "In our tests the cohesive energies of 22 transition metals missed by 0.4 eV per atom on average, and a compound carries its elements' errors in proportion.", "A label such as O1 counts that element's sites, in the structure's order.", "The formation energy is relative to fcc Sr (ferromagnetic in r²SCAN, unlike the real metal; the moments lower that metal by about 8 meV per Sr atom), hcp Mg, bcc V and O₂ molecules.", "Our list of phases has no other structure of this formula, so none was compared.", "In our tests on thirteen oxides of pentavalent V, the gap in r²SCAN was from 13% narrower than the measured one to 30% wider, and more often wider."], "values": {"formation_energy_eV_per_atom": -2.945, "energy_above_hull_meV_per_atom": 0, "cohesive_energy_eV_per_atom": 5.81, "band_gap_eV": 3.99, "gap_is_direct": false, "least_direct_gap_eV": 4.04, "density_g_per_cm3": 3.85, "volume_Å3_per_atom": 12.15, "magnetic_order": "none", "dimensions_of_bonding": 3, "is_polar": true, "nearest_neighbours_Å": {"V–O": 1.68, "Mg–O": 2.03, "Sr–O": 2.62}, "neighbours": {"Sr": "12 O (10 at 2.62 to 2.96 and 2 at 3.40 Å) and 4 V (2 at 3.38 and 2 at 3.41 Å) [distorted SrO₁₂ cuboctahedron; 2 more O at 4.05 Å]", "Mg": "6 O at 2.03 to 2.14 Å [MgO₆ octahedron, angles 83 to 97°]", "V": "4 O (1 at 1.68, 1 at 1.71 and 2 at 1.73 Å) [VO₄ tetrahedron, angles 106 to 114°]", "O1": "1 V at 1.68 Å, 1 Mg at 2.04 Å and 2 Sr at 2.62 and 3.40 Å", "O2": "1 V at 1.71 Å, 1 Mg at 2.06 Å and 2 Sr at 2.75 and 2.79 Å", "O3 and O4": "1 V at 1.73 Å, 2 Mg at 2.03 to 2.14 Å and 1 Sr at 2.86 to 2.96 Å"}, "shortest_distances_of_other_pairs_Å": {"Mg–Mg": 2.92, "Mg–V": 3.34, "Sr–Mg": 3.43, "V–V": 3.61}, "lowest_mixture_of_other_formulas": [{"formula": "Mg3V2O8", "space_group": "Cmce", "share_of_atoms": 0.667, "formation_energy_eV_per_atom": -2.839, "structure_is_from": "the Materials Project"}, {"formula": "Sr3V2O8", "space_group": "R-3m", "share_of_atoms": 0.333, "formation_energy_eV_per_atom": -3.125, "structure_is_from": "the Materials Project"}], "energy_above_that_mixture_meV_per_atom": -11}, "structure": {"cell": {"a": 12.23, "c": 8.446}, "sites": [["Sr", "8a", 0, 0, 0], ["Mg", "16b", 0.1662, 0.1688, 0.2825], ["V", "16b", 0.0807, 0.2604, 0.9129], ["O", "16b", 0.001, 0.1723, 0.3165], ["O", "16b", 0.0024, 0.3538, 0.5032], ["O", "16b", 0.157, 0.1821, 0.043], ["O", "16b", 0.16, 0.3305, 0.7763]], "relaxed_in": "r²SCAN", "before_relaxation": {"source": "a calculated one from the Materials Cloud three-dimensional crystals database, as copied in the data set Massive Atomic Diversity", "space_group": "I4_1cd", "cell": {"a": 12.197, "c": 8.471}, "sites": [["Sr", "8a", 0, 0, 0], ["Mg", "16b", 0.1665, 0.1687, 0.2877], ["V", "16b", 0.081, 0.2617, 0.919], ["O", "16b", 0.0011, 0.1731, 0.3235], ["O", "16b", 0.0022, 0.356, 0.5083], ["O", "16b", 0.157, 0.1829, 0.0487], ["O", "16b", 0.1598, 0.3312, 0.7813]]}}, "notes_on_the_results": {"notes": ["Through its 12 O, Sr shares faces with 2 Sr and 4 Mg, edges with 4 V, and corners with 4 Mg and 4 V. Through its 6 O, Mg shares faces with 2 Sr, edges with 2 Mg, and corners with 2 Sr and 6 V. Through its 4 O, V shares edges with 2 Sr, and corners with 2 Sr and 6 Mg.", "The relaxed crystal is itself among the listed phases, one built by analogy with a form of SrNi₂V₂O₈.", "No moments survive from a start with parallel spins.", "The band gap is indirect, from the zone-boundary point k = (0.5, 0.5, 0) to Γ. The least direct gap lies at a point near k = (0.42, 0.42, 0). Here k is in the reciprocal axes of the conventional cell."]}, "run_times": {"relaxation_and_ground_state": ["The learned potential PET-OMat, first guess at the structure, which DFT may not use (52 atoms): 11 s on 4 vCPUs (Intel Xeon).", "r²SCAN single point, 2 runs (52 atoms): 57 s (3×3×3 k-mesh, spin-polarised) and 3.9 min (81 k-points) on 4 vCPUs.", "r²SCAN relaxation (52 atoms, 3×3×3 k-mesh, 6 steps): 1.9 min on 4 vCPUs (Intel Xeon Platinum 8488C).", "r²SCAN single point with band energies, 3 runs (52 atoms, 3×3×3 k-mesh): from 32 s (bands at 7 k-points) to 71 s (bands at 26 k-points) on 4 vCPUs, summing to 2.8 min.", "Together these used 39 vCPU-minutes."]}}